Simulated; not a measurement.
{"formula": "TlBiTe2", "space_group": "R-3m", "property": "relaxed structure and ground state", "method": {"name": "PBE0", "program": "dft", "in_general": "The crystal is relaxed with density functional theory in a plane-wave PAW code, using PBE0, a hybrid functional with a quarter of exact exchange, with spin. DFT starts from a learned potential's guess (PET-MAD or PET-OMat) where that lies near the starting structure, and from the starting structure too where the guess goes far. A few collinear magnetic orders are tried wherever a moment survives, and the relaxation keeps the starting symmetry unless such an order lowers it. All this is at 0 K, for perfectly ordered crystals, without zero-point energy, spin–orbit coupling, a Hubbard U or long-range dispersion forces. Here r²SCAN relaxes each crystal first and searches its magnetic orders. PBE0 then relaxes it again on a coarser k-mesh, and its energy is corrected to the usual mesh by the change that r²SCAN shows between the two. In HSE06, where we tested it, that leaves an error of about 2 meV per atom in an insulator, and up to 20 in a metal. Where both functionals give a crystal no moments and a gap of over 0.15 eV, and r²SCAN shows that the coarser mesh displaces its structure, that is corrected in the same way.", "caveats": ["Spin–orbit coupling, which is left out, may narrow or close this gap. In our tests on 266 insulators with bismuth, pooled over methods from PBE and r²SCAN to hybrids and G₀W₀, it took 0.45 eV off the gap in the median, and up to 1.7."]}, "structure": {"cell": {"a": 4.538, "c": 23.937}, "sites": [["Tl", "3a", 0, 0, 0], ["Bi", "3b", 0, 0, 0.5], ["Te", "6c", 0, 0, 0.2396]], "relaxed_in": "PBE0", "starting_structure": "a calculated one from the Materials Project", "before_relaxation": {"space_group": "R-3m", "cell": {"a": 4.553, "c": 23.891}, "sites": [["Tl", "3a", 0, 0, 0], ["Bi", "3b", 0, 0, 0.5], ["Te", "6c", 0, 0, 0.2407]]}}, "values": {"volume_Å3_per_atom": 35.57, "density_g_per_cm3": 7.8, "formation_energy_eV_per_atom": -0.348, "band_gap_eV": 1.32, "least_direct_gap_eV": 1.32, "magnetic_order": "none"}, "measured": ["Measured at an unlisted temperature: a = 4.527 Å and c = 23.118 Å (Hockings and White, Acta Crystallographica 14, 328, 1961; COD 2310403). The relaxed volume is 4.0% larger. Only the cell is compared, since that entry's coordinates are uncertain."], "notes_on_the_results": {"notes": ["Relaxed TlBiTe₂: space group R-3m, 4 atoms in the primitive cell, 35.57 Å³ per atom, 7.80 g/cm³", "Neighbours: Tl has 6 Te at 3.45 Å [TlTe₆ octahedron, angles 82 to 98°]. Bi has 6 Te at 3.15 Å [BiTe₆ octahedron]. Te has 3 Bi at 3.15 Å and 3 Tl at 3.45 Å.", "Formation energy: −0.348 eV per atom, from hcp Tl (space group P6_3/mmc), rhombohedral Bi (space group R-3m) and trigonal Te (space group P3_121).", "Magnetism: no moments.", "r²SCAN had relaxed the crystal to 35.68 Å³ per atom.", "Band gap (PBE0): 1.32 eV, direct, at Γ. Spin–orbit coupling, which is left out, may narrow or close this gap. In our tests on 266 insulators with bismuth, pooled over methods from PBE and r²SCAN to hybrids and G₀W₀, it took 0.45 eV off the gap in the median, and up to 1.7. On this structure r²SCAN's gap is 0.70 eV, and direct."]}, "run_times": {"this_calculation": ["r²SCAN single point, 3 runs (4 atoms): from 6 s (64 k-points) to 9 s (256 k-points) on 4 vCPUs (AMD EPYC), summing to 24 s.", "r²SCAN relaxation, 2 runs (4 atoms): 13 s (256 k-points, 3 steps) and 19 s (196 k-points, 6 steps) on 4 vCPUs (AMD EPYC).", "PBE0 relaxation (4 atoms, 64 k-points, 5 steps): 81 s on 16 vCPUs (AMD EPYC).", "r²SCAN single point with band energies, 4 runs (4 atoms, 196 k-points): from 5 s (bands at 15 k-points) to 15 s (bands at 98 k-points) on 4 vCPUs (AMD EPYC), summing to 31 s.", "PBE0 single point (4 atoms, 108 k-points): 8 s on 16 vCPUs (AMD EPYC).", "PBE0 single point with band energies (4 atoms, 108 k-points, bands at 2 k-points): 13 s on 16 vCPUs (AMD EPYC).", "Together these used 33 vCPU-minutes."]}}